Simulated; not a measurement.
{"formula": "NaNbO3", "space_group": "Cmcm", "property": "refractive index and optical absorption", "method": {"name": "r²SCAN by independent particles, moved to HSE06's gap, without excitons, local fields, phonons or spin–orbit coupling", "program": "dft", "known_error": "In our tests on 54 crystals with direct gaps over 1.2 eV, it missed the refractive index measured below the gap by 3% on average, while Abbe numbers were about a quarter too high, and absorption near the edge was often only half the measured."}, "notes": ["The onsets share the error of HSE06's gap. In our tests on 25 oxides of early transition metals to which it gave 2 to 4 eV, HSE06 missed the measured gap, mostly an edge of absorption, by 0.4 eV on average, and was usually too wide.", "Coordinates of k are in the reciprocal axes of the conventional cell.", "The remaining notes are on the crystal's structure and ground state.", "A real form can lie above another if it is made at high pressure or temperature. DFT can also misrank two forms, as r²SCAN puts rutile above anatase, and hcp Co above bcc.", "The gap in r²SCAN is typically 20 to 30% too narrow, by our tests."], "values": {"refractive_index_at_long_wavelengths": 2.23, "electronic_permittivity": 4.98, "refractive_index_at_589_nm": 2.34, "refractive_index_at_589_nm_by_polarisation": {"along a": 2.34, "along b": 2.34, "along c": 2.33}, "birefringence_at_long_wavelengths": 0.006, "birefringence_at_589_nm": 0.006, "abbe_number": 15, "onset_of_direct_absorption_at_1_per_μm_eV": 3.71, "onset_above_band_gap_eV": 0.57, "onset_of_direct_absorption_at_10_per_μm_eV": 3.97, "direct_absorption_at_589_nm_per_μm": 0, "efficiency_of_an_ideal_solar_cell_0.5_μm_thick_by_direct_absorption_percent": 0.7}, "structure": {"cell": {"a": 7.72, "b": 7.809, "c": 7.819}, "sites": [["Na", "4c", 0, 0.0037, 0.25], ["Na", "4c", 0, 0.5119, 0.25], ["Nb", "8d", 0.25, 0.25, 0], ["O", "8e", 0.2055, 0, 0], ["O", "8f", 0, 0.2924, 0.0405], ["O", "8g", 0.2085, 0.7433, 0.25]], "relaxed_in": "r²SCAN", "starting_structure": "a calculated one from the Materials Project"}, "ground_state": {"method": "r²SCAN", "program": "dft", "energy_above_hull_meV_per_atom": 9, "magnetic_order": "none"}, "notes_on_the_results": {"notes": ["Every transition is moved up by 0.90 eV, which makes the least direct gap 3.15 eV, as in HSE06. That is also its band gap, to within 0.02 eV.", "The transition across r²SCAN's least direct gap, at a point near k = (0.28, 0, 0), is forbidden or nearly so: its Kane energy 2|p|²/m is under 0.01 eV. The first transition at that point whose mean Kane energy is 1 eV or more lies 0.79 eV higher.", "Direct absorption that is under 1 per μm, but can still matter in a thick piece, begins at the least direct gap of 3.15 eV.", "Some polarisation reaches 1 per μm at 3.62 eV, and at 3.85 eV all of them do, a spread of 0.23 eV. By axis, it is first reached at 3.85 eV along a, 3.62 eV along b and 3.71 eV along c.", "Up to 10 eV, the mean ε₂, smoothed by 0.1 eV, has a peak of 7.8 at 6.5 eV.", "Sunlight (AM1.5G) offers 1.2 mA/cm² above the band gap of 3.14 eV, of which a film 500 nm thick on a mirror, with no reflection at its front, absorbs 0.3. With only the radiative loss of a perfect absorber with that gap, a film's efficiency would be 0.7%.", "The remaining notes are on the crystal's structure and ground state.", "The crystal lies 9 meV per atom above another structure of this formula, a measured one (COD 9013407) in space group R3c."]}, "run_times": {"this_property": ["HSE06 single point with band energies (20 atoms, 45 k-points, bands at 6 k-points): 20 s on 16 vCPUs (AMD EPYC).", "r²SCAN single point with independent-particle optics (20 atoms, 72 k-points, 36-point k-mesh for the optics, 154 bands, k·p interpolation between the k-points): 2.3 min on 4 vCPUs (Intel Xeon).", "r²SCAN single point with independent-particle optics (20 atoms, 72 k-points, 1 k-point for the optics, 48 empty bands): 22 s on 4 vCPUs (Intel Xeon).", "Together these used 16 vCPU-minutes."]}}